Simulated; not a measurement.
{"formula": "Zn5Ga6", "space_group": "C2/m", "property": "Bader charges", "method": {"name": "r²SCAN, with Bader's analysis of the density", "program": "our DFT code", "known_error": "In our tests on over 100 crystals, our DFT code's and VASP's mean charges of an element differed by 0.01 e in the median, and by about 0.3 e at most, in perchlorates, where our DFT code's match a calculation with all the electrons."}, "notes": ["Sites are numbered by element in the order of the structure's list, and are given only where an element's atoms differ by 0.05 e or more.", "A Bader charge is not an oxidation state: in a salt it's usually smaller, and in an alloy it also counts how the atoms share the space.", "Our own script averages the atoms' charges, and gives any maximum of the density on a bond between two like atoms of a non-metal or metalloid to those atoms.", "Electrons between the atoms, as in an electride, count as an atom's unless the density has a maximum there."], "caution": "The crystal's structure or ground state is in some doubt; see the notes after the results.", "values": {"mean_charges_e": {"Zn": 0.08, "Ga": -0.07}, "charges_of_unlike_sites_e": {"Zn1": -0.06, "Zn2": 0.11, "Zn3": 0.13, "Ga1": 0.13, "Ga2": -0.17}, "mean_basin_volumes_Å3": {"Zn": 16.0, "Ga": 18.6}}, "structure": {"cell": {"a": 5.915, "b": 11.151, "c": 5.807, "beta": 91.84}, "sites": [["Zn", "2a", 0, 0, 0], ["Zn", "4g", 0, 0.2324, 0], ["Zn", "4h", 0, 0.2145, 0.5], ["Ga", "4i", 0.2806, 0, 0.6681], ["Ga", "8j", 0.1942, 0.385, 0.7497]], "relaxed_in": "r²SCAN", "starting_structure": "a calculated one from the Alexandria database"}, "ground_state": {"method": "r²SCAN", "program": "our DFT code", "energy_above_hull_meV_per_atom": 87, "magnetic_order": "none"}, "notes_on_the_results": {"notes": ["The remaining notes are on the crystal's structure and ground state.", "The crystal's relaxation moved far from the starting structure."]}, "run_times": {"this_property": ["Our DFT code, r²SCAN single point with Bader charges (11 atoms, 432 k-points): 21 s on 16 vCPUs (AMD EPYC)."]}}